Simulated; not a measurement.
{"material": "amorphous Sn₆₈In₂₁Al₁₁ oxide", "nominal_atomic_percent": {"Al": 3.87, "In": 7.39, "O": 64.79, "Sn": 23.94}, "how_its_cells_were_made": "The learned potential PET-MAD-S 1.6 cooled 6 melts of about 100 atoms (starting temperature 3400 to 3700 K) at 75 to 81 K/ps, with its pressure corrected to DFT's, to 45% of their starting temperature, and then to 300 K in a few ps. VASP, in r²SCAN+rVV10 without spin, then relaxed each glass's atoms and volume at 0 K. Springs kept the hot anions from pairing. So fast a quench leaves more disorder than a real glass has, and the composition may really crystallise or unmix.", "cell": "Number 3 of 6. One cell's values scatter about the glass's.", "atoms_in_the_cell": {"Al": 5, "In": 7, "O": 66, "Sn": 24}, "structure": {"method": "A learned potential's quench, last relaxed in r²SCAN+rVV10 by our DFT code.", "cubic_cell_side_angstrom": 10.8, "positions_angstrom": {"Al": [[0.79, 5.5, 5.06], [3.49, 8.15, 9.36], [2.55, 2.34, 4.64], [6.05, 6.79, 5.19], [6.6, 1.14, 2.58]], "In": [[0.98, 7.53, 7.54], [0.19, 2.69, 0.5], [8.65, 1.88, 8.47], [6.51, 6.05, 8.79], [9.42, 5.15, 2.16], [10.58, 2.72, 4.12], [5.6, 3.71, 4.87]], "O": [[4.4, 4.61, 1.33], [5.58, 7.5, 1.45], [7.48, 9.2, 7.7], [2.97, 0.62, 4.85], [5.35, 7.85, 9.03], [1.3, 4.44, 3.73], [1.89, 4.1, 0.82], [6.08, 1.64, 4.2], [8.16, 4.78, 7.85], [3.34, 6.59, 2.96], [4.04, 9.43, 0.07], [5.0, 10.48, 6.24], [1.04, 0.35, 7.61], [3.63, 9.21, 3.44], [2.33, 4.13, 8.52], [1.07, 7.1, 4.29], [5.67, 0.36, 9.2], [4.66, 3.43, 6.71], [9.94, 8.55, 7.51], [2.92, 7.02, 0.04], [7.56, 10.23, 5.15], [1.67, 8.81, 1.71], [6.63, 8.1, 3.97], [1.33, 1.75, 9.8], [7.63, 3.6, 5.32], [7.04, 1.45, 7.12], [8.85, 1.8, 10.79], [4.21, 2.37, 9.99], [8.32, 1.08, 2.73], [9.44, 4.36, 10.79], [6.91, 2.87, 9.2], [6.12, 1.66, 1.0], [2.56, 5.75, 5.73], [9.87, 4.92, 4.4], [4.69, 4.99, 9.08], [3.62, 9.59, 8.25], [9.68, 1.67, 5.62], [3.42, 0.83, 1.69], [10.24, 8.99, 10.6], [0.44, 6.39, 9.39], [1.63, 8.87, 9.44], [7.66, 9.6, 0.22], [10.77, 6.77, 1.74], [3.35, 1.48, 7.63], [1.44, 2.93, 5.89], [0.56, 10.07, 3.82], [10.06, 3.22, 2.22], [7.33, 3.89, 2.2], [2.9, 6.95, 8.11], [2.01, 8.81, 6.1], [9.47, 7.79, 4.54], [6.69, 5.11, 10.75], [0.25, 0.45, 0.88], [4.74, 7.99, 5.52], [5.81, 5.55, 3.92], [9.11, 9.26, 2.35], [3.78, 3.38, 3.91], [6.07, 10.23, 2.56], [7.94, 6.59, 2.06], [8.41, 6.9, 9.35], [10.66, 5.75, 6.68], [9.46, 0.02, 9.0], [7.65, 6.9, 6.08], [10.32, 3.21, 8.35], [1.51, 1.91, 3.24], [5.52, 5.84, 6.67]], "Sn": [[8.73, 8.86, 9.28], [3.7, 5.25, 7.33], [10.75, 8.32, 3.15], [2.1, 0.01, 2.9], [2.93, 7.58, 4.77], [7.28, 8.5, 2.05], [8.71, 5.19, 5.97], [9.09, 0.09, 1.14], [2.85, 4.63, 2.61], [8.62, 8.71, 5.99], [3.42, 4.18, 10.33], [5.28, 2.14, 8.15], [3.67, 8.14, 1.61], [4.6, 0.59, 0.15], [2.81, 10.57, 6.69], [5.51, 9.71, 4.47], [1.44, 2.42, 7.85], [6.18, 5.56, 1.87], [0.61, 10.63, 9.61], [9.73, 5.2, 9.01], [0.89, 7.59, 0.14], [7.79, 1.46, 5.26], [5.57, 9.55, 7.98], [7.43, 3.24, 0.29]]}}, "density": {"method": "The volume that VASP's r²SCAN+rVV10 gave after the learned potential's quench.", "known_error": "It was 4% from the measured density (root mean square) in 45 oxide glasses and dense films.", "g_per_cm3": 6.38}, "thermal_conductivity": {"method": "Calculated by the harmonic theory of Allen and Feldman, in r²SCAN+rVV10 without spin, by our plane-wave PAW DFT code. That relaxed the cell's atoms again at its volume, to 0.003 eV/Å, and found its force constants by perturbation theory, at 500 eV and Γ. They were interpolated to 4×4×4 wavevectors, with the long-ranged forces of the Born charges. A mode's diffusivity sums its couplings to the others by the heat flux, and we gave that sum's delta function a Gaussian's standard deviation of 1.1 meV, which is four spacings of the lower half of the modes. The modes have Bose–Einstein statistics, and the structure is frozen at every temperature. Anharmonicity, the long free paths of sound waves, any electrons' heat and a film's interfaces are left out.", "known_error": "It usually reads low, and it failed its check on films. For about 55 bulk oxide glasses at room temperature, it gave a median 0.8 of the measured value, and 0.65 to 1.1 for eight in ten. About a quarter of those were measured as diffusivities, which we multiplied by our own heat capacities. For 19 oxide and nitride films the median was 0.8 too, but that range was 0.5 to 1.6, and it predicted the changes between one laboratory's films no better than assuming none. In–Zn and In–Ga–Zn oxides read 0.45 to 0.75, and no oxide of Hf or Zr could be checked. Other temperatures are nearly unchecked, and the cold values can be much lower still, as Si₃N₄'s was at 100 K.", "at_300_k_w_per_m_k": 0.839, "along_x_y_and_z_at_300_k_w_per_m_k": [0.829, 0.852, 0.837], "by_temperature_w_per_m_k": {"100 K": 0.449, "150 K": 0.601, "200 K": 0.709, "250 K": 0.785, "300 K": 0.839, "400 K": 0.907, "500 K": 0.944, "600 K": 0.967}}, "dielectric_response": {"method": "Perturbation theory in r²SCAN+rVV10 by our DFT code, on a shifted 2×2×2 mesh, with the ions' part from the harmonic modes at Γ. One soft mode can dominate that part in a cell.", "known_error": "These weren't themselves checked against measurements. In 356 oxide cells both constants were a median 2% above those of a method in VASP, whose static constant erred by about 25% against measured oxides. That one was 1.6 to 1.8 times too high for five of nine films with much La or Zr, and only 0.4 to 0.6 of the four highest measured constants, those of Nb₂O₅, SrTa₂O₆, LaLuO₃ and a bismuth borate.", "electronic_dielectric_constant": 4.21, "static_dielectric_constant": 14.1, "mean_born_charges_e": {"Al": 2.93, "In": 3.44, "O": -2.06, "Sn": 4.06}}, "run_times": ["r²SCAN+rVV10 relaxation, perturbation theory with a field and Allen–Feldman sums in our DFT code (102 atoms): 690 s on 16 vCPUs (AMD EPYC)."]}